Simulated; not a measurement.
{"subject": "2H-WS₂ with Cr on 4.17% of the W sites (7.7×10²⁰ cm⁻³)", "series": ["Dopants on 4.17% of the W sites of 2H-WS₂ (7.7×10²⁰ cm⁻³)", "Cr on W in 2H-WS₂"], "host": {"name": "2H-WS₂", "space_group": "P6_3/mmc", "conventional_vectors_ang": {"a": [3.17, 0.0, 0.0], "b": [-1.585, 2.746, 0.0], "c": [0.0, 0.0, 12.494]}, "about": "Its lattice was relaxed beforehand in our DFT code, with r²SCAN+rVV10. It's the bulk layered crystal, and not a monolayer. Where the cell has several layers, only one holds a dopant.", "conduction_edge_at": "0.53 of the way from Γ to K", "valence_edge_at": "Γ"}, "cell": {"about": "One neutral dopant in a periodic cell with the undoped lattice, so the dopants form an ordered array, all of them substitutional, with no pairs, clusters or compensating defects. It doesn't show whether so much can be dissolved, or how much of it would be active in a real sample. In particular, one neutral dopant can't form a negative DX centre by taking another's electron.", "formula": "W23S48Cr", "nearest_dopants_apart_ang": 11.0, "vectors_ang": [[0.0, -10.983, 0.0], [-9.511, -5.491, 0.0], [0.0, 0.0, -12.494]]}, "structure": {"method": "r²SCAN+rVV10 in VASP 6.6.1 (our patched build), on a k-mesh of 3×3×3, through Γ, with our own optimiser. PBEsol first relaxed 6 starts with no symmetry in a cell of 72 atoms: the dopant on its site, with its neighbours moved out or in, with a bond broken in either of two ways, and shaken. r²SCAN+rVV10 then relaxed the lowest few there, each with the symmetry that it nearly had, and the best once more with no symmetry and a bond stretched. A form with less symmetry is taken only if it's lower by about 0.03 eV. In r²SCAN+rVV10, a dopant whose valence differs from the replaced atom's began with a moment, and unless one is given lost it, or was lower without it. A hybrid's own relaxation, which wasn't run, might trap a carrier that this leaves free. Cr was also relaxed from a moment, since it can have one that the host's opposite moments cancel. The majority spin is then the dopant's.", "site": "W site, beside 6 S", "point_group": "-6m2", "keeps_the_site's_symmetry": true, "dopant's_move_ang": 0.0, "bonds_ang": ["S 2.327", "S 2.327", "S 2.327", "S 2.327", "S 2.327", "S 2.327"], "moment_bohr_magnetons": "0.1 or less in the whole cell", "the_replaced_atom's_bonds_ang": ["S 2.409", "S 2.409", "S 2.409", "S 2.409", "S 2.409", "S 2.409"], "atoms_near_the_dopant_ang": ["Cr 0.000 0.000 0.000", "S 0.000 1.764 -1.518", "S -1.528 -0.882 1.518", "S -1.528 -0.882 -1.518", "S 1.528 -0.882 -1.518", "S 0.000 1.764 1.518", "S 1.528 -0.882 1.518", "W -1.582 -2.737 0.000", "W 3.162 -0.002 0.000", "W 1.583 -2.737 0.000", "W -1.579 2.739 0.000", "W -3.162 -0.002 0.000", "W 1.579 2.739 0.000", "S 3.165 1.827 1.566", "S 3.165 1.827 -1.566", "S 0.000 -3.655 1.566", "S 0.000 -3.655 -1.566", "S -3.165 1.827 1.566", "S -3.165 1.827 -1.566"]}, "lattice_strain": {"method": "r²SCAN+rVV10 in VASP 6.6.1 (our patched build): the doped cell's stress, less the undoped cell's and corrected for the plane waves' cutoff and the forces left on its atoms, over the host's stiffness. This is the strain that would free the cell, to first order, averaged over the dopant's orientations. It includes the free carriers' own effect. The bands below are at the undoped lattice, and the gap's further change is the undoped host's under this strain, in r²SCAN+rVV10.", "known_error": "Against measured lattices, for 17 dopants in Si, Ge, diamond, GaAs, GaSb and two oxides, the median error in the strain over the dopants' density was 0.25 Å³, or 9%, with every sign right, which passed our check. In those oxides, Nb's in SrTiO₃ was 1% too large, and Sn's in In₂O₃ 37% too small. It has no layered host.", "mean_linear_strain_percent": -0.126, "by_axis_percent": {"across c": -0.134, "along c": -0.112}, "linear_strain_over_the_dopants'_density_ang3": -1.65, "gap's_further_change_eV": -0.004}, "bands": {"method": "Each method is a self-consistent run in VASP 6.6.1 (our patched build) on the structure above, with a Gaussian smearing of 0.08 eV and no spin–orbit coupling. Our own script unfolds its orbitals by projecting them on the host's Bloch states. A doped cell's band edge is where most of the weight of the host's edge state has gone, so the dopant's own states may lie in the gap beyond it. Where the dopant splits degenerate states, an edge or valley is the mean of those that fold onto one k-point of the cell. Changes are from the same cell with no dopant, and an edge's own shift is against the mean potential at the cores of the host's atoms beyond the dopant's neighbours. A share on an atom is that of the weight within all the atoms' spheres. Carriers count as free where over half of their orbital (or 35%, if that gives a whole number of them) lies on the host's few states nearest the edge, or nearly all on its nearest dozen, and the edge itself holds some. Two filled orbitals that share one such state evenly count as one. The plane waves reach 430 eV, with the PAW files Cr_sv_GW, S_GW and W_sv. The structure and its strain were calculated with Cr_pv. Levels are from the doped cell's valence edge, and their ranges are over the k-points that were run. The dopant's own are the states with over a quarter of their weight on it, within the energies that were looked at. For these levels, an edge that isn't well defined is taken as the undoped cell's, aligned by the potential at the cores, or, in a cell with no free carriers or partly filled band, as its lowest empty level, if that is higher.", "known_error": "For 11 isovalent dopants in tetrahedral hosts and In₂O₃, HSE06's change of gap, with the lattice free, always had the measured sign, and a median error of 0.02 eV, or 18% (15 to 34% in the meta-GGAs). It missed our check on the differences between one host's dopants. In our tests on F in ZnO and Al in Si, a cutoff of 620 eV with finer grids moved the meta-GGAs' change of gap, Fermi level and mass by at most 1%. For Al in 54 atoms of Si, a finer k-mesh moved HSE06's by 3%, 1% and under 1%. The array's shape matters. For 147 dopants in two shapes of cell, scaled to one concentration, r²SCAN's change of gap differed by a median of 0.012 eV (28% of it), and for one in ten by over 0.04 eV, or more than its own size. ", "r²SCAN, a meta-GGA": {"k_mesh": "5×5×5, through Γ", "spin": "It was started with a moment, and the array's moments are all parallel. An edge's level is the two spins' mean.", "outcome": "It gives no free carriers.", "moment_bohr_magnetons": {"cell": 0.0, "in_the_dopant's_sphere": 0.41, "in_its_neighbours'": -0.09}, "undoped_gap_eV": 1.149, "gap_change_eV": -0.002, "conduction_edge": {"shift_eV": -0.022, "weight_kept_percent": 83, "on_the_dopant_percent": 12.0, "split_in_the_majority_spin_between": [{"shift_eV": -0.213, "weight_percent": 24}, {"shift_eV": 0.039, "weight_percent": 59}, {"shift_eV": 0.307, "weight_percent": 13}], "minority_spin_over_majority_eV": 0.023}, "valence_edge": {"shift_eV": -0.02, "weight_kept_percent": 92, "on_the_dopant_percent": 9.0, "minority_spin_over_majority_eV": 0.061}, "gap_between_the_cell's_filled_and_empty_bands_at_the_k_points_run_eV": 0.697, "next_valleys": [{"band": "conduction", "at": "0.25 of the way from K to H", "from_the_edge_when_undoped_eV": 0.169, "change_eV": -0.052}], "impurity_bands_in_the_gap": [{"spin": "majority", "mean_eV": 1.01, "range_eV": [0.73, 1.12], "filled_percent": 0, "on_the_dopant_percent": 43, "on_its_neighbours_percent": 12, "can_hold_electrons": 3}], "dopant's_own_levels": [{"shell": "d", "lies": "in the gap", "spin": "majority", "mean_eV": 1.02, "range_eV": [0.73, 1.12], "filled_percent": 0, "on_the_dopant_percent": 43}, {"shell": "d", "lies": "in the conduction band", "spin": "minority", "mean_eV": 1.46, "range_eV": [0.96, 2.03], "filled_percent": 0, "on_the_dopant_percent": 47}, {"shell": "d", "lies": "in the conduction band", "spin": "majority", "mean_eV": 1.75, "range_eV": [1.61, 1.85], "filled_percent": 0, "on_the_dopant_percent": 45}], "energies_looked_at_eV": [-1.1, 2.3], "notes": ["The cell's own gap is narrower than that between these edges, since other states lie between them."]}, "TASK, a meta-GGA made for band gaps": {"k_mesh": "5×5×5, through Γ", "spin": "It was started with a moment, and the array's moments are all parallel. An edge's level is the two spins' mean.", "outcome": "It gives no free carriers.", "moment_bohr_magnetons": {"cell": 0.0, "in_the_dopant's_sphere": 1.38, "in_its_neighbours'": -0.35}, "undoped_gap_eV": 1.373, "gap_change_eV": 0.092, "conduction_edge": {"shift_eV": 0.055, "weight_kept_percent": 83, "on_the_dopant_percent": 1.7, "split_in_the_majority_spin_between": [{"shift_eV": -0.481, "weight_percent": 13}, {"shift_eV": 0.044, "weight_percent": 62}, {"shift_eV": 0.23, "weight_percent": 21}], "minority_spin_over_majority_eV": -0.073}, "valence_edge": {"shift_eV": -0.037, "weight_kept_percent": 84, "on_the_dopant_percent": 6.9, "split_in_the_majority_spin_between": [{"shift_eV": -0.112, "weight_percent": 84}, {"shift_eV": 0.714, "weight_percent": 15}], "minority_spin_over_majority_eV": 0.149}, "gap_between_the_cell's_filled_and_empty_bands_at_the_k_points_run_eV": 0.678, "next_valleys": [{"band": "conduction", "at": "0.25 of the way from K to H", "from_the_edge_when_undoped_eV": 0.023, "change_eV": null}], "impurity_bands_in_the_gap": [{"spin": "majority", "mean_eV": 0.94, "range_eV": [0.75, 1.03], "filled_percent": 0, "on_the_dopant_percent": 33, "on_its_neighbours_percent": 14, "can_hold_electrons": 3}], "dopant's_own_levels": [{"shell": "d", "lies": "in the gap", "spin": "majority", "mean_eV": 0.95, "range_eV": [0.84, 1.03], "filled_percent": 0, "on_the_dopant_percent": 34}, {"shell": "d", "lies": "in the conduction band", "spin": "majority", "mean_eV": 1.56, "range_eV": [1.45, 1.64], "filled_percent": 0, "on_the_dopant_percent": 53}, {"shell": "d", "lies": "in the conduction band", "spin": "minority", "mean_eV": 2.01, "range_eV": [1.41, 2.43], "filled_percent": 0, "on_the_dopant_percent": 37}], "energies_looked_at_eV": [-1.0, 2.4], "notes": ["The cell's own gap is narrower than that between these edges, since other states lie between them."]}, "LAK, a meta-GGA made for gaps and bonding": {"k_mesh": "5×5×5, through Γ", "spin": "It was started with a moment, and the array's moments are all parallel. An edge's level is the two spins' mean.", "outcome": "It gives no free carriers.", "moment_bohr_magnetons": {"cell": 0.0, "in_the_dopant's_sphere": 1.22, "in_its_neighbours'": -0.23}, "undoped_gap_eV": 1.193, "conduction_edge": {"shift_eV": 0.016, "weight_kept_percent": 89, "on_the_dopant_percent": 5.1, "split_in_the_majority_spin_between": [{"shift_eV": -0.342, "weight_percent": 18}, {"shift_eV": 0.049, "weight_percent": 61}, {"shift_eV": 0.277, "weight_percent": 16}], "minority_spin_over_majority_eV": -0.014}, "valence_edge": {"note": "It isn't well defined, since the dopant spreads its weight over levels that lie well apart.", "split_in_the_majority_spin_between": [{"shift_eV": -0.132, "weight_percent": 80}, {"shift_eV": 0.666, "weight_percent": 18}]}, "gap_between_the_cell's_filled_and_empty_bands_at_the_k_points_run_eV": 0.643, "next_valleys": [{"band": "conduction", "at": "0.25 of the way from K to H", "from_the_edge_when_undoped_eV": 0.164, "change_eV": -0.049}], "impurity_bands_in_the_gap": [{"spin": "majority", "mean_eV": 0.87, "range_eV": [0.67, 0.95], "filled_percent": 0, "on_the_dopant_percent": 32, "on_its_neighbours_percent": 13, "can_hold_electrons": 3}], "dopant's_own_levels": [{"shell": "d", "lies": "in the gap", "spin": "majority", "mean_eV": 0.89, "range_eV": [0.81, 0.95], "filled_percent": 0, "on_the_dopant_percent": 34}, {"shell": "d", "lies": "in the conduction band", "spin": "majority", "mean_eV": 1.64, "range_eV": [1.41, 1.8], "filled_percent": 0, "on_the_dopant_percent": 47}, {"shell": "d", "lies": "in the conduction band", "spin": "minority", "mean_eV": 1.8, "range_eV": [1.27, 2.21], "filled_percent": 0, "on_the_dopant_percent": 41}], "energies_looked_at_eV": [-1.2, 2.3]}, "no_result": {"HSE06": "It wasn't run in this cell."}, "agreement": "The methods agree on the number of free carriers. At the undoped lattice the gap changes by no more than 0.01 eV in r²SCAN, and widens in TASK."}, "run_times": ["PBEsol relaxation of a doped cell in VASP, 6 runs (72 atoms): 329 to 1,507 s each on 8 vCPUs (AMD EPYC, Intel Xeon).", "r²SCAN+rVV10 relaxation of a doped cell in VASP, 3 runs (72 atoms): 780 to 3,223 s each on 32 vCPUs (AMD EPYC).", "r²SCAN+rVV10 stress of the doped cell in VASP (72 atoms): 10,913 s on 32 vCPUs (AMD EPYC).", "r²SCAN+rVV10 stress of the undoped cell in VASP (72 atoms): 1,275 s on 32 vCPUs (AMD EPYC).", "r²SCAN bands of the doped cell in VASP (72 atoms): 3,103 s on 32 vCPUs (AMD EPYC).", "r²SCAN bands of the undoped cell in VASP (72 atoms): 1,252 s on 32 vCPUs (Intel Xeon).", "TASK bands of the doped cell in VASP (72 atoms): 3,573 s on 32 vCPUs (AMD EPYC).", "TASK bands of the undoped cell in VASP (72 atoms): 1,290 s on 32 vCPUs (AMD EPYC).", "LAK bands of the doped cell in VASP (72 atoms): 3,513 s on 32 vCPUs (AMD EPYC).", "LAK bands of the undoped cell in VASP (72 atoms): 1,063 s on 32 vCPUs (AMD EPYC)."]}